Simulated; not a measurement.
{"formula": "Ti2CoGa", "space_group": "P4/mmm", "property": "magnetic moments under pressure", "method": {"name": "r²SCAN, from cells of slightly less and more volume with the shape and atoms relaxed, at 0 K", "program": "dft", "known_error": "In our tests of r²SCAN on three strongly magnetic metals, the net moment's fall with pressure was within 12% of the measured one in two of them, but three times too small in YFe₂, and in 29 crystals whose d ln m/d ln V was 1 or more, another meta-GGA found no magnetic order in half, and typically differed by a factor of two in the rest."}, "notes": ["The remaining notes are on the crystal's structure and ground state.", "r²SCAN puts the magnetic metals Cr, Fe and Co too low in energy beside many of their compounds, so one that has been made can seem unstable, most of all where that element is among its competing phases.", "r²SCAN can give a metal moments that are too large, or that the real one lacks, and can choose the wrong order."], "caution": "The crystal's structure or ground state is in some doubt; see the notes after the results.", "values": {"log_moment_slope_with_log_volume": 0.45, "hydrostatic_bulk_modulus_GPa": 143}, "structure": {"cell": {"a": 3.07, "c": 6.175}, "sites": [["Ti", "2g", 0, 0, 0.2337], ["Co", "1c", 0.5, 0.5, 0], ["Ga", "1d", 0.5, 0.5, 0.5]], "relaxed_in": "r²SCAN", "starting_structure": "a calculated one from the Alexandria database"}, "ground_state": {"method": "r²SCAN", "program": "dft", "energy_above_hull_meV_per_atom": 49, "magnetic_order": "ferromagnetic", "kind_of_order_is_decided_in_this_method": false}, "notes_on_the_results": {"notes": ["With 2% less and more volume (steps of 0.02 in ln V), and the shape and atoms relaxed, in the same magnetic order, the pressure changes by +2.98 and −2.74 GPa, which is a bulk modulus of 143 GPa. Each 1% of volume changes a by 0.36% and c by 0.28%.", "The integral of the spin density's size, which is 0.57 μB per atom, changes by −0.90% when squeezed and by +0.91% when stretched, so d ln m/d ln V is 0.45. The net moment changes by −0.013 and +0.013 μB per formula unit.", "The remaining notes are on the crystal's structure and ground state.", "The crystal's relaxation moved far from the starting structure.", "The magnetic order is undecided, since the lowest states are too close to rank with confidence."]}, "run_times": {"this_property": ["r²SCAN relaxation in a fixed cell, 5 runs (4 atoms, 3,584 k-points, spin-polarised): from 9 s (3 steps) to 19 s (1 step) on 16 vCPUs, summing to 71 s."]}}